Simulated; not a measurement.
{"step": "Mo(NH2)I* → Mo(HI)(NH)*", "face": "β-Mo₂N(001)", "about": "Part of a network of reactions for the thermal atomic layer deposition of Mo2N on itself. The slab was cut from the crystal at rev-vdW-DF2's lattice (a = 4.244, c = 7.987 Å), and is 10.3 Å thick, with its lowest 67% of atoms held and Mo and N outermost. In rev-vdW-DF2 it had the lowest surface energy of 12 endings with the film's own formula, of 8 low-index faces that aren't polar, each in its smallest cell. In rev-vdW-DF2's tests of this slab with Cl, CO and an adatom, a finer k-mesh than the energies' moved an energy of adsorption by up to 0.03 eV (1.3%), a wider cell (where the site was the same) by 0.01 eV (0.4%), and more held layers by 0.01 eV (0.6%), where the percentages are of those energies' mean size. In rev-vdW-DF2 3.5% of the bulk crystal's phonon modes are imaginary, down to 125i cm⁻¹, so it may distort, though this slab didn't. By that functional's static energies this ending would take up more N wherever the film is stable, so a lone fragment here binds to a face that would probably be partly covered. Vibrations are taken on a rigid slab, so by the reduced mass the stretch of a bond to one of its N, other than H's, can be a quarter or more too low. The film is taken to be this form of the crystal, though it may grow in another, or be amorphous.", "method": "Plane-wave PAW DFT in our DFT code. rev-vdW-DF2 made the structures and vibrations, from starts that learned potentials proposed, and r²SCAN+rVV10, optB88-vdW and RPBE are single points on those structures. optB88-vdW is close kin to rev-vdW-DF2, so their agreement shows little, and RPBE has no dispersion, so it binds large fragments too weakly. A star marks what is adsorbed. Each fragment is alone in its cell on a clean face, where a film that grows is crowded and rough. Energies are electronic, with no zero-point energy unless they say so. The slab is Mo72N36, with its lowest 72 atoms held, in a cell of 1.08 nm² by 27.5 Å, with a dipole correction. Its k-mesh is 2×2 shifted for structures and 3×3 shifted for energies, which are extrapolated from a Gaussian smearing of 0.2 eV. Each energy had a search for lower electronic states. rev-vdW-DF2's also tested for a magnet, and the other methods have spin only where it found one. Wavenumbers are with the slab held still, so by the reduced mass the stretch of a bond to one of its atoms is too low, by up to about half where that atom is much the lighter. Reactants and products are each at their lowest found, and apart, from runs that aren't among those timed here. Atoms count as bonded within 1.22 times the sum of their covalent radii plus 0.1 Å, and hollows of different stacking aren't told apart.", "search": "The learned potential PET-MAD began 36 scans and 80 guesses with the bonds half made, and refined the lowest, which it also tried at 24 other places. Another learned potential climbed from 32 copies of the lowest tops. DFT tried 2 of the lowest paths, and a lower one may exist. Moves between sites and conformers are taken to be faster than the step. One calculator jumped between all these structures, which is the likely cause of any warning on its trajectory's energy.", "known_errors": ["Against 15 barriers of small molecules on Ru, Rh, Ir and NiAl, derived from measurements (three are those of functionals that match molecular beams, one of them RPBE), the mean absolute error was 0.41 eV (46% of the mean size) in rev-vdW-DF2, 0.50 (55%) in r²SCAN+rVV10, 0.35 (39%) in optB88-vdW and 0.16 (18%) in RPBE. On average rev-vdW-DF2 put the 7 from the gas 0.56 eV (77%) too low, the 5 splittings on the surface 0.29 eV (31%) too low and the 3 recombinations 0.28 eV (22%) too high. In rev-vdW-DF2, 29 differences between them of over 0.2 eV (0.87 on average) were 58% off, and 86% had the right sign. So rev-vdW-DF2 missed our pass mark (0.2 eV and 25%, with differences under 50% off and 85% right in sign). RPBE met it. Trends between faces are barely tested. No measured case had a halogen, a precursor or a large ligand, or was on Mo or a silicide.", "In all 26 whole reactions that were checked against tabulated enthalpies (of metal halides, carbonyls and RuO₄), all four methods put the way from the gaseous precursor to the film too far uphill, by a mean 1.6 to 1.9 eV a molecule (47% to 57% of the mean size). Their spread doesn't show this error, and how it's shared among the steps is unknown.", "A random 162 steps were searched again on PET-MAD alone, about three times as hard and from another seed. In rev-vdW-DF2 its top was over 0.1 eV lower (about 14% of a typical barrier) in 24, and that much higher in 11. Only 10 of the lower ones were converged saddles that lead to the products, and those were at most 0.5 eV lower.", "As a test of the program alone, VASP made r²SCAN+rVV10 single points on the same structures for 1099 steps of smaller fragments without spin. Its barriers differed from our DFT code's by a mean 0.004 eV (0.6% of their mean size), and by at most 0.03."], "outcome": "The top is a saddle that was converged on DFT's forces, with a negative curvature along its mode. DFT relaxations from its two sides gave the structures before and after it. Those could stop at 0.05 eV/Å, so either may be a shelf and no true minimum.", "top_above_the_reactants_eV": {"r²SCAN+rVV10": 3.49, "optB88-vdW": 3.3, "RPBE": 3.22}, "reaction_energy_eV": {"rev-vdW-DF2": 2.41, "r²SCAN+rVV10": 2.62, "optB88-vdW": 2.46, "RPBE": 2.41, "range": "0.21 eV, 8% of their mean size (0.21 eV without RPBE)", "signs": "agree"}, "rates": {"about": "By transition-state theory, at kT/h over the highest in free energy of the top and the two sides, with no tunnelling, diffusion or count of equivalent paths. Where two fragments meet, a constant is per site, and is to be multiplied by both coverages. The adsorbate's atoms vibrate harmonically on a rigid slab, with imaginary modes and those under 50 cm⁻¹ raised to that, which understates the entropy of what is loosely bound.", "°C": [200, 300, 400], "forward": {"rev-vdW-DF2_zero_point_change_to_the_top_eV": -0.19, "rev-vdW-DF2_prefactor_over_the_top_at_300_°C_per_s": "1.1e+13", "log10_rate_constant_per_s": {"rev-vdW-DF2": [-19.9, -14.1, -10.0], "r²SCAN+rVV10": [-22.2, -16.0, -11.6], "optB88-vdW": [-20.2, -14.4, -10.2], "RPBE": [-19.3, -13.6, -9.6], "range": [2.9, 2.4, 2.0], "range_without_RPBE": [2.3, 1.9, 1.6]}}, "backward": {"rev-vdW-DF2_zero_point_change_to_the_top_eV": 0.0, "rev-vdW-DF2_prefactor_over_the_top_at_300_°C_per_s": "4.5e+12", "log10_rate_constant_per_s": {"rev-vdW-DF2": [3.4, 5.1, 6.2], "r²SCAN+rVV10": [3.4, 5.0, 6.2], "optB88-vdW": [3.6, 5.2, 6.3], "RPBE": [4.0, 5.6, 6.6], "range": [0.6, 0.6, 0.4], "range_without_RPBE": [0.2, 0.2, 0.1]}}}, "in_rev-vdW-DF2": {"apart": {"Mo(NH2)I*": "Mo to 4 Mo; I to 1 Mo; N to 1 Mo", "Mo(HI)(NH)*": "Mo to 4 Mo; N to 2 Mo"}, "along_the_path": {"before": {"eV_against_the_top_on_the_structures_mesh": -2.38, "parting_N3–H5_Å": 1.02, "forming_I2–H5_Å": 5.28, "bonded": "Mo to 3 Mo and 1 N; I to 1 Mo; N to 1 Mo"}, "top": {"eV_against_the_top_on_the_structures_mesh": 0.0, "parting_N3–H5_Å": 2.15, "forming_I2–H5_Å": 1.68, "bonded": "Mo to 2 Mo and 1 N; N to 2 Mo"}, "after": {"eV_against_the_top_on_the_structures_mesh": -0.06, "parting_N3–H5_Å": 3.25, "forming_I2–H5_Å": 1.67, "bonded": "Mo to 2 Mo and 1 N; N to 2 Mo"}}, "at_the_top": {"bonds_to_the_slab_Å": {"Mo1–N(s)": [2.03], "Mo1–Mo(s)": [2.31, 2.54], "N3–Mo(s)": [2.16, 2.19]}, "own_bonds_Å": {"Mo1–I2": 2.91, "Mo1–N3": 2.1, "N3–H4": 1.04, "I2–H5": 1.68}, "bader_charge_e": -0.23, "bader_charges_e": {"Mo1": 0.67, "I2": -0.02, "N3": -1.23, "H4": 0.32, "H5": 0.03}, "work_function_eV": {"clean": 4.15, "with_it": 3.69}, "d_band_centre_of_the_bonded_atoms_when_clean_eV": -0.32, "largest_move_of_a_slab_atom_Å": 0.35, "wavenumbers_cm-1": "433i 18 32 78 149 173 256 261 334 452 507 726 874 1795 3231", "structure_Å": "Mo1 0.00 0.00 1.64; I2 1.64 0.96 3.84; N3 1.68 -1.22 1.39; H4 1.69 -2.02 2.05; H5 2.62 -0.05 2.94; Mo(s) 0.34 -1.69 -0.23; N(s) -1.43 -0.38 0.25; Mo(s) 0.38 1.38 -0.17; Mo(s) 3.13 -1.59 -0.21"}}, "doubts": ["Some of these results are doubtful; see the notes after them."], "notes_on_the_results": {"doubts": ["Mo(NH2)I* had the program's warning on its electronic state: density in vacuum."]}, "run_times": ["a search for a fragment's poses with the learned potential PET-MAD (113 atoms): 595 s on 16 vCPUs (Intel Xeon).", "a search for a step's saddles with the learned potential PET-MAD (113 atoms): 3,368 s on 16 vCPUs (Intel Xeon).", "rev-vdW-DF2 search for a saddle and its ends in our DFT code, with the learned potential PET-MAD choosing the steps, 2 runs (113 atoms): 1,231 to 6,815 s each on 16 vCPUs (AMD EPYC, Intel Xeon).", "rev-vdW-DF2 relaxation of a slab in our DFT code (108 atoms): 56 s on 16 vCPUs (AMD EPYC).", "rev-vdW-DF2 single point on a slab in our DFT code, with a search for lower electronic states, 3 runs (108 to 113 atoms): 31 to 1,487 s each on 16 vCPUs (AMD EPYC, Intel Xeon).", "r²SCAN+rVV10 single point on a slab in our DFT code, with a search for lower electronic states, 2 runs (108 to 113 atoms): 227 to 835 s each on 16 vCPUs (AMD EPYC, Intel Xeon).", "optB88-vdW single point on a slab in our DFT code, with a search for lower electronic states, 2 runs (108 to 113 atoms): 95 to 248 s each on 16 vCPUs (Intel Xeon).", "RPBE single point on a slab in our DFT code, with a search for lower electronic states, 2 runs (108 to 113 atoms): 66 to 122 s each on 16 vCPUs (Intel Xeon).", "searches for saddles and their ends with a learned potential, and not DFT (113 atoms): 43 s on one shared H100.", "rev-vdW-DF2 force constants of an adsorbate by finite differences in our DFT code (113 atoms): 769 s on 16 vCPUs (Intel Xeon)."]}